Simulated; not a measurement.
{"formula": "SrPdAuSn2", "space_group": "P4/nmm", "property": "relaxed structure and formation energy", "method": {"name": "r²SCAN", "program": "dft", "known_error": "On alloys and other crystals with few anions or none in our tests, it missed measured formation enthalpies by 0.05 eV per atom and volumes by 1.5% on average. Its competing phases and elements may have used any of our builds. Put on one zero, their energies agreed within 0.13 meV per atom in nine of ten, but about one magnetic run in fifty ended in another state."}, "notes": ["A learned potential took the relaxation's first steps, and DFT finished it. No distortion of lower symmetry was looked for, except any that an order of spins or orbitals brings, so the crystal may be unstable against one.", "The values with spin–orbit coupling rest on a further run, with no atom moved. All the others leave it out.", "The hull is built from a list of measured and predicted phases of these elements, in the same method. Most of those were relaxed by a learned potential and then loosely by DFT, which in a few left the potential's cell as it was.", "In our tests the cohesive energies of 22 transition metals missed by 0.4 eV per atom on average, and a compound carries its elements' errors in proportion.", "The states at the Fermi level are averaged over about 0.1 eV.", "A label such as Sn1 counts that element's sites, in the structure's order.", "The formation energy is relative to fcc Sr (ferromagnetic in r²SCAN, unlike the real metal; the moments lower that metal by about 8 meV per Sr atom), fcc Pd (ferromagnetic in r²SCAN, unlike the real metal; the moments lower that metal by about 10 meV per Pd atom), fcc Au and grey Sn.", "Our list of phases has no other structure of this formula, so none was compared.", "r²SCAN puts grey tin, the reference for Sn, about 0.1 eV per atom too far below white tin, the metal (against the real difference in Mehl et al., arXiv:2010.07168). So a metal's formation energy can be about 0.1 eV too high for each Sn atom, as our fit to measured intermetallics also finds, with a wide scatter. That changes its energy above the hull only where elemental Sn is a competing phase."], "structure": {"origin_choice": 2, "cell": {"a": 4.722, "c": 10.806}, "sites": [["Sr", "2c", 0.25, 0.25, 0.2444], ["Pd", "2c", 0.25, 0.25, 0.6211], ["Au", "2a", 0.75, 0.25, 0], ["Sn", "2b", 0.75, 0.25, 0.5], ["Sn", "2c", 0.25, 0.25, 0.864]], "relaxed_in": "r²SCAN", "before_relaxation": {"source": "a calculated one from the Open Quantum Materials Database", "space_group": "P4/nmm", "origin_choice": 2, "cell": {"a": 4.753, "c": 10.964}, "sites": [["Sr", "2c", 0.25, 0.25, 0.2456], ["Pd", "2c", 0.25, 0.25, 0.6222], ["Au", "2a", 0.75, 0.25, 0], ["Sn", "2b", 0.75, 0.25, 0.5], ["Sn", "2c", 0.25, 0.25, 0.8637]]}}, "values": {"formation_energy_eV_per_atom": -0.668, "energy_above_hull_meV_per_atom": 22, "cohesive_energy_eV_per_atom": 3.84, "band_gap_eV": 0.0, "states_at_fermi_level_per_eV_per_atom": 0.45, "unenhanced_sommerfeld_coefficient_mJ_per_K2_per_mol_of_atoms": 1.06, "density_g_per_cm3": 8.66, "volume_Å3_per_atom": 24.1, "magnetic_order": "none", "formation_energy_with_spin_orbit_eV_per_atom": -0.669, "band_gap_with_spin_orbit_eV": 0.0, "states_at_fermi_level_with_spin_orbit_per_eV_per_atom": 0.45, "dimensions_of_bonding": 3, "is_polar": false, "nearest_neighbours_Å": {"Pd–Sn": 2.63, "Au–Sn": 2.78, "Sr–Sn": 3.54}, "neighbours": {"Sr": "8 Sn (4 at 3.54 and 4 at 3.63 Å), 4 Au at 3.54 Å and 4 Pd at 3.64 Å [1 more Sn at 4.11 Å]", "Pd": "5 Sn (1 at 2.63 and 4 at 2.70 Å) and 4 Sr at 3.64 Å", "Au": "4 Sn at 2.78 Å, 4 Au at 3.34 Å and 4 Sr at 3.54 Å", "Sn1": "4 Pd at 2.70 Å, 4 Sn at 3.34 Å and 4 Sr at 3.63 Å", "Sn2": "1 Pd at 2.63 Å, 4 Au at 2.78 Å and 4 Sr at 3.54 Å [1 more Sr at 4.11 Å]"}, "lowest_mixture_of_other_formulas": [{"formula": "SrAuSn", "space_group": "Pnma", "share_of_atoms": 0.6, "formation_energy_eV_per_atom": -0.815, "structure_is_from": "the Materials Project"}, {"formula": "PdSn", "space_group": "Pnma", "share_of_atoms": 0.4, "formation_energy_eV_per_atom": -0.503, "structure_is_from": "the Materials Project"}], "energy_above_that_mixture_meV_per_atom": 22}, "notes_on_the_results": {"notes": ["No lower state came from starting with parallel spins."]}, "run_times": {"relaxation_and_ground_state": ["The learned potential PET-MAD, first guess at the structure, which DFT may not use (10 atoms): 14 s on 4 vCPUs (AMD EPYC).", "r²SCAN single point, 5 runs (10 atoms): from 13 s (75 k-points, spin-polarised) to 25 s (384 k-points) on 4 vCPUs (AMD EPYC), summing to 90 s.", "r²SCAN relaxation (10 atoms, 192 k-points, 5 steps): 11 s on 16 vCPUs (AMD EPYC).", "r²SCAN single point with band energies (10 atoms, 196 k-points, bands at 93 k-points): 12 s on 16 vCPUs (AMD EPYC).", "r²SCAN single point with density of states (10 atoms, 72 k-points, 576-point k-mesh for the density of states): 26 s on 4 vCPUs (AMD EPYC).", "r²SCAN+SOC single point with density of states (10 atoms, 72 k-points, 576-point k-mesh for the density of states): 24 s on 16 vCPUs (AMD EPYC).", "Together these used 21 vCPU-minutes."]}}